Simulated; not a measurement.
{"formula": "Mg6HgPb2", "space_group": "P-62m", "property": "Bader charges", "method": {"name": "r²SCAN, with Bader's analysis of the density", "program": "our DFT code", "known_error": "In our tests on over 100 crystals, our DFT code's and VASP's mean charges of an element differed by 0.01 e in the median, and by about 0.3 e at most, in perchlorates, where our DFT code's match a calculation with all the electrons."}, "notes": ["A Bader charge is not an oxidation state: in a salt it's usually smaller, and in an alloy it also counts how the atoms share the space.", "Our own script averages the atoms' charges, and gives any maximum of the density on a bond between two like atoms of a non-metal or metalloid to those atoms.", "Electrons between the atoms, as in an electride, count as an atom's unless the density has a maximum there.", "The values leave out spin–orbit coupling."], "values": {"mean_charges_e": {"Mg": 1.45, "Hg": -3.63, "Pb": -2.54}, "mean_basin_volumes_Å3": {"Mg": 8.4, "Hg": 52.9, "Pb": 53.1}}, "structure": {"cell": {"a": 7.91, "c": 3.871}, "sites": [["Mg", "3f", 0.3722, 0, 0], ["Mg", "3g", 0.7436, 0, 0.5], ["Hg", "1a", 0, 0, 0], ["Pb", "2d", "1/3", "2/3", 0.5]], "relaxed_in": "r²SCAN", "starting_structure": "a calculated one from the Open Quantum Materials Database"}, "ground_state": {"method": "r²SCAN", "program": "our DFT code", "energy_above_hull_meV_per_atom": 31, "magnetic_order": "none"}, "run_times": {"this_property": ["Our DFT code, r²SCAN single point with Bader charges (9 atoms, 468 k-points): 16 s on 4 vCPUs (AMD EPYC)."]}}